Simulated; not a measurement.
{"formula": "CaIn2TiO6", "space_group": "R3", "property": "orbital make-up of the electronic states", "method": {"name": "r²SCAN, with Löwdin's projections of the states", "program": "our DFT code", "known_error": "In our tests on 61 crystals, our DFT code and VASP agreed within 0.05 eV on a centre and 1 point on a share nine times in ten, but another choice of orbitals often changes a share by 10 to 60% of itself, and typically moves a centre by 0.1 eV, or by 0.3 for an early metal's d and 0.7 for a metal's p."}, "notes": ["Our DFT code projects the states on free atoms' orbitals, made orthogonal by Löwdin's method, and our own script averages over energy, so counts and shares are approximate.", "A shell's centre is the mean energy of the middle 80% of its filled states, over all its element's atoms, and its marks are the means around their 10% and 90% points. Its count includes its share of the bonds, so a formally empty shell has one too.", "What a shell has below the lowest energy that is counted, as in the 2s bands of N, O and F, is left out, so its count can be short.", "Energies are from the valence-band top, and states are counted down to −12 eV, or −17 for In 5s. A shell may have gaps between its marks, so its centre is a mean and needn't be a level. Weight in a distant band can pull a mark far out, and the centre too.", "The shares of the highest filled and the lowest empty state are means over any states that are degenerate with them. Those within 0.3 eV can differ, since a flatter band nearby can outweigh that state.", "The rest of the states lies in shells that aren't named, such as most elements' outer s, or in no orbital, as between the atoms. At the lowest empty state it is so large that the named shells are a poor description. Most metals' empty p shells aren't projected on, so their neighbours' counts and shares take in part of that weight.", "The empty d shell of Ca is projected on for the shares, and not for the counts.", "The d shell of Ca is wide enough to take in part of the neighbours' states, so its weight in the filled states can be too high.", "These states are calculated without spin–orbit coupling, which would split In 5p.", "The remaining notes are on the crystal's structure and ground state.", "In a wide-gap oxide of Ti, V, Nb, Ta, Mo or W, the gap in r²SCAN is typically 0 to 15% below the measured edge of absorption, by our tests."], "values": {"filled_shells": {"In 5s": {"electrons_per_atom": 0.6, "centre_eV": -4.63, "lower_mark_eV": -7.6, "upper_mark_eV": -2.2}, "In 5p": {"electrons_per_atom": 0.7, "centre_eV": -2.82, "lower_mark_eV": -4.1, "upper_mark_eV": -1.1}, "Ti 3d": {"electrons_per_atom": 1.9, "centre_eV": -2.68, "lower_mark_eV": -4.4, "upper_mark_eV": -1.1}, "O 2p": {"electrons_per_atom": 5.0, "centre_eV": -1.75, "lower_mark_eV": -3.9, "upper_mark_eV": -0.2}}, "shares_within_0.3_eV_of_the_valence_band_top_percent": {"O 2p": 93, "Ca 3d": 1, "Ti 3d": 1, "In 5p": 1, "the rest": 4}, "shares_within_0.3_eV_of_the_conduction_band_bottom_percent": {"Ti 3d": 64, "In 5s": 14, "O 2p": 9, "In 5p": 2, "Ca 3d": 1, "the rest": 10}, "shares_of_the_highest_filled_state_percent": {"O 2p": 95, "Ca 3d": 1, "the rest": 4}, "shares_of_the_lowest_empty_state_percent": {"In 5s": 34, "O 2p": 14, "Ti 3d": 3, "In 5p": 1, "Ca 3d": 1, "the rest": 47}}, "structure": {"cell": {"a": 5.449, "c": 14.524}, "sites": [["Ca", "3a", 0, 0, 0], ["In", "3a", 0, 0, 0.2178], ["In", "3a", 0, 0, 0.7209], ["Ti", "3a", 0, 0, 0.5118], ["O", "9b", 0.0282, 0.338, 0.1181], ["O", "9b", 0.0676, 0.6858, 0.2745]], "relaxed_in": "r²SCAN", "starting_structure": "a calculated one from the Alexandria database"}, "ground_state": {"method": "r²SCAN", "program": "our DFT code", "energy_above_hull_meV_per_atom": 95, "magnetic_order": "none"}, "run_times": {"this_property": ["Our DFT code, r²SCAN single point with density of states, 2 runs (10 atoms, 6×6×6 k-mesh, 13×13×13 k-mesh for the density of states): 25 to 30 s each on 16 vCPUs (AMD EPYC).", "Of these, the runs added for the analysis of the shells (methods run: r²SCAN) used 8.0 vCPU-minutes.", "Of these, the runs added for the analysis of the band edges (methods run: r²SCAN) used 6.7 vCPU-minutes.", "A calculation may also rest on runs that weren't added for it."]}}